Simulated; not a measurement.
{"title": "On Cu(111) with an adatom, one Cu atom takes 1 Cl and then 1 PF₃", "sort": "ligands on a metal's adatom", "process": "A model of a step in thermal atomic layer etching. Materials and reagents are varied systematically, so this pair needn't be a known or workable etch.", "surface": "Cu(111) with an adatom. The reacting atom is the added Cu. It starts with 3 Cu as neighbours.", "notation": "Each energy is that of its equation's right side less the left, so it's negative where energy is released. What isn't in square brackets is a gas.", "series": [{"series": "On a face-centred cubic metal's (111) face with an adatom, a metal atom takes 1 Cl and then 1 PF₃", "what_changes": "the metal", "here": "Cu"}, {"series": "On Cu(111) with an adatom, one Cu atom takes 1 Cl and then 1 of a neutral base", "what_changes": "the ligand", "here": "PF₃"}], "method": {"slab": "The slab was cut from the crystal at r²SCAN+rVV10's lattice, with 3 atomic layers, of which the lowest is held at the bulk's places. One further atom sits where the crystal would go on. For this record DFT relaxed all but the 25 held atoms of the slab's 76 (Cu₇₆), in a periodic cell of 12.59 by 12.59 Å at 60° (1.37 nm²) that is 25 Å high.", "dft": "Plane-wave PAW DFT in our DFT code, with a cutoff of 570 eV (around which the plane waves fade out), a 3×3 mesh of k-points centred on Γ, Gaussian smearing of 0.1 eV and a dipole correction. Each gas is one molecule in a box, at the same cutoff. Structures were converged on r²SCAN+rVV10's own forces, to 0.03 eV/Å unless a doubt says otherwise, by our optimiser, in which a learned potential only chooses the next point. Each energy is then a single point with a search for lower electronic states, magnetic ones included. The values in rev-vdW-DF2 and RPBE are such single points on r²SCAN+rVV10's structures, and not those methods' own minima or saddles. RPBE has no dispersion term, so can put a state that dispersion binds, as it does a large adsorbed molecule, far too high. VASP 6.6.1 repeated r²SCAN+rVV10's single points, with its own PAW datasets and a cutoff of 600 eV.", "search": "Each changed surface was searched with the potential PET-MAD-S 1.6, learned from r²SCAN without spin, with D3(BJ) added, in 144 relaxations from random starts, short hot dynamics and ligands placed anew. The lowest forms were then annealed and ranked again by a second learned potential, for further starts. Only forms in which every ligand is whole and bonded to the reacting atom, and no other metal atom has moved by over 1.6 Å, were counted. Each ligand also had to be no more than 0.3 Å further from the adatom than from the terrace. Molecules' shapes and spins were searched with the learned potential OrbMol-v2. DFT relaxed the lowest one or few of each, and its own lowest is given. A lower form may exist.", "crystal": "The bulk crystal is Cu in the space group Fm-3m, relaxed in r²SCAN+rVV10, with a 22×22×22 mesh of k-points."}, "known_errors": ["This sort of step hasn't been checked against measurements on surfaces.", "A search with twice the effort and another seed led DFT to a form of one of the changed surfaces over 0.1 eV lower in 11 of 46 repeated cases (by up to 1.33 eV). Those repeats were made without any deeper search. On halides, slabs with 1.5 to 2.1 times the atoms changed 12 cases' energies by 0.076 eV on average (2.1% of their mean size), and by at most 0.22. VASP, on the same structures and where it found the same total moments, changed 26 cases' energies by 0.035 eV on average (1.3% of their mean size), and by at most 0.18. A finer k-mesh changed 24 cases' energies by 0.007 eV on average (0.2% of their mean size), and by at most 0.08.", "Molecules and crystals passed our check of the changes between like cases, against measured or tabulated enthalpies, which include the vibrations that these energies lack. r²SCAN+rVV10's mean errors, with their shares of the enthalpies' mean size, were 0.17 eV (5%) for 19 sublimations of halides, 0.10 eV (9%) for 13 gaseous dimers and adducts, 0.31 eV (33%) for 9 gas reactions that each exchange two to four F for Cl (half of it from InF₃ alone) and 0.33 eV (35%) for 4 reactions that form gaseous acetylacetonates. In the first two groups its values mostly lie above the enthalpies. On r²SCAN+rVV10's structures the four shares were 4, 8, 50 and 52% in HSE06-D3(BJ); 11, 10, 39 and 46% in rev-vdW-DF2; 43, 42, 41 and 53% in RPBE; 4, 5, 35 and 24% in ωB97M-V.", "Energies are electronic ones, extrapolated to no smearing, with no zero-point, thermal or entropy terms and no spin–orbit coupling. They hold for this slab and coverage, and the slab's size wasn't varied for this case.", "These are differences between minima. No barrier was calculated, nor any decomposition of the ligands, and each gas is the one written molecule, though some would condense or form larger ones."], "values": [{"quantity": "energy to take up the last ligand", "definition": "[the surface with 1 Cl on its Cu atom] + PF₃ → [the surface with 1 Cl and 1 PF₃ on its Cu atom]", "eV": {"r²SCAN+rVV10": -1.16, "rev-vdW-DF2": -0.87, "RPBE": -0.43, "r²SCAN+rVV10 in VASP": -1.15}, "agreement": "The 2 methods with dispersion agree on the sign, and span 0.29 eV, or 25% of r²SCAN+rVV10's value. RPBE, without dispersion, has the same sign as r²SCAN+rVV10."}, {"quantity": "energy for the atom to leave with its ligands", "definition": "[the surface with 1 Cl and 1 PF₃ on its Cu atom] → [the surface without its Cu atom] + CuCl(PF₃)", "eV": {"r²SCAN+rVV10": 1.97, "rev-vdW-DF2": 1.52, "RPBE": 0.5, "r²SCAN+rVV10 in VASP": 1.97}, "agreement": "The 2 methods with dispersion agree on the sign, and span 0.45 eV, or 23% of r²SCAN+rVV10's value. RPBE, without dispersion, has the same sign as r²SCAN+rVV10."}, {"quantity": "energy of the whole removal from this site", "definition": "[the starting surface] + HCl + PF₃ → [the surface without its Cu atom] + CuCl(PF₃) + 0.5 H₂", "eV": {"r²SCAN+rVV10": -0.57, "rev-vdW-DF2": -0.46, "RPBE": -0.63, "r²SCAN+rVV10 in VASP": -0.55}, "agreement": "The 2 methods with dispersion agree on the sign, and span 0.11 eV, or 19% of r²SCAN+rVV10's value. RPBE, without dispersion, has the same sign as r²SCAN+rVV10."}, {"quantity": "energy of the whole removal from the bulk crystal", "definition": "[one Cu atom's share of the bulk crystal] + HCl + PF₃ → CuCl(PF₃) + 0.5 H₂", "eV": {"r²SCAN+rVV10": 0.39, "rev-vdW-DF2": 0.37, "RPBE": 0.09}, "agreement": "The 2 methods with dispersion agree on the sign, and span 0.02 eV, or 5% of r²SCAN+rVV10's value. RPBE, without dispersion, has the same sign as r²SCAN+rVV10."}], "states": {"about": "All of these are r²SCAN+rVV10's, unless a key names another method. An atom's number is its place in the cell, and a bonded neighbour is any atom within about 1.3 times the sum of the covalent radii. Where a molecule has no bound empty level, its LUMO is a state of its box. A d band's centre is taken from 10 eV below the Fermi level to 5 eV above. The dipole is the whole cell's, and is positive where its positive end is on top. Numbers differ from state to state. Positions are those of the reacting atom, its ligands and their bonded neighbours, or of the atoms around a vacancy, with the vacuum along +z.", "each": [{"state": "the starting surface", "formula": "Cu₇₆", "bonded_neighbours_Å": {"Cu76": "Cu64 2.35, Cu68 2.35, Cu63 2.36"}, "bonds_that_tie_it_to_the_surface_Å": {"Cu76": [2.35, 2.35, 2.36]}, "bader_charges_e": {"Cu76": 0.03}, "work_function_eV": 4.63, "d_band_centres_from_the_fermi_level_eV": {"Cu76": -1.97}, "dipole_e_Å": 0.21, "positions_Å": "Cu63 7.53 4.35 10.07; Cu64 10.09 4.35 10.07; Cu68 8.81 6.57 10.07; Cu76 8.82 5.09 11.90"}, {"state": "the surface with 1 Cl on its Cu atom", "formula": "Cu₇₆Cl", "other_starts_relaxed_by_dft_lie_higher_by_eV": [0.0, 0.0, 0.23], "bonded_neighbours_Å": {"Cu76": "Cl77 2.20, Cu68 2.34, Cu64 2.34, Cu63 2.44"}, "bonds_that_tie_it_to_the_surface_Å": {"Cu76": [2.34, 2.34, 2.44]}, "ligands'_bonds_to_metal_atoms_Å": ["Cl: Cl77–Cu69 2.38, Cl77–Cu76 2.20"], "rise_from_its_starting_place_Å": -0.04, "bader_charges_e": {"Cu76": 0.28, "Cl77": -0.56}, "work_function_eV": 4.91, "d_band_centres_from_the_fermi_level_eV": {"Cu76": -2.21}, "dipole_e_Å": -0.04}, {"state": "the surface with 1 Cl and 1 PF₃ on its Cu atom", "formula": "Cu₇₆PClF₃", "other_starts_relaxed_by_dft_lie_higher_by_eV": [0.0, 0.0, 0.0, 0.0], "bonded_neighbours_Å": {"Cu76": "P78 2.14, Cl77 2.24, Cu68 2.46, Cu64 2.46, Cu63 2.46"}, "bonds_that_tie_it_to_the_surface_Å": {"Cu76": [2.46, 2.46, 2.46]}, "ligands'_bonds_to_metal_atoms_Å": ["Cl: Cl77–Cu69 2.35, Cl77–Cu76 2.24", "PF₃: P78–Cu76 2.14"], "rise_from_its_starting_place_Å": 0.11, "bader_charges_e": {"Cu76": 0.31, "Cl77": -0.56, "P78": 2.5, "sum over the ligands": -0.54}, "work_function_eV": 4.74, "d_band_centres_from_the_fermi_level_eV": {"Cu76": -3.01}, "dipole_e_Å": 0.06, "positions_Å": "Cu63 7.54 4.35 10.09; Cu64 10.07 4.32 10.03; Cu68 8.78 6.56 10.03; Cu69 11.33 6.54 10.20; Cu76 8.87 5.12 12.01; Cl77 10.77 6.24 12.45; P78 7.52 4.31 13.46; F79 7.76 4.44 15.00; F80 7.28 2.77 13.40; F81 6.05 4.80 13.42"}, {"state": "PF₃", "formula": "PF₃", "bader_charges_e": {"P1": 2.46}}, {"state": "the surface without its Cu atom", "formula": "Cu₇₅", "work_function_eV": 4.79, "dipole_e_Å": 0.0}, {"state": "CuCl(PF₃)", "formula": "CuPClF₃", "bonded_neighbours_Å": {"Cu1": "Cl2 2.05, P3 2.05"}, "bader_charges_e": {"Cu1": 0.48, "Cl2": -0.6, "P3": 2.55}, "homo_lumo_gap_eV": {"r²SCAN+rVV10": 4.41}, "positions_Å": "Cu1 7.30 7.82 9.07; Cl2 6.21 7.91 10.80; P3 8.39 7.74 7.34; F4 8.70 9.06 6.60; F5 7.82 6.92 6.15; F6 9.81 7.13 7.40"}, {"state": "HCl", "formula": "HCl", "bonded_neighbours_Å": {"H1": "Cl2 1.28"}, "bader_charges_e": {"H1": 0.29, "Cl2": -0.29}}, {"state": "H₂", "formula": "H₂", "bonded_neighbours_Å": {"H1": "H2 0.74"}, "bader_charges_e": {"H1": 0.0, "H2": 0.0}}]}, "run_times": ["r²SCAN+rVV10 relaxation in our DFT code, with the learned potential PET-MAD choosing the steps, 11 runs (75 to 81 atoms): 190 to 612 s each on 16 vCPUs (AMD EPYC, Intel Xeon).", "r²SCAN+rVV10 single point in our DFT code, with a search for lower electronic states, 11 runs (75 to 81 atoms): 865 to 1,931 s each on 16 vCPUs (AMD EPYC, Intel Xeon).", "rev-vdW-DF2 single point in our DFT code, with a search for lower electronic states, 4 runs (75 to 81 atoms): 392 to 544 s each on 16 vCPUs (AMD EPYC, Intel Xeon).", "RPBE single point in our DFT code, with a search for lower electronic states, 4 runs (75 to 81 atoms): 317 to 536 s each on 16 vCPUs (AMD EPYC, Intel Xeon).", "search for low forms with the learned potential PET-MAD and D3(BJ), 3 runs (75 to 81 atoms): 956 to 1,323 s each on 16 vCPUs (AMD EPYC, Intel Xeon).", "anneals by molecular dynamics, and relaxations with a learned potential, and not DFT, 3 runs (75 to 81 atoms): 46 to 102 s each on one shared H100.", "search for a molecule's low forms with the learned potential OrbMol-v2, 4 runs (2 to 6 atoms): 9 to 36 s each on 8 vCPUs (AMD EPYC).", "r²SCAN+rVV10 relaxation of a molecule in our DFT code, with the learned potential OrbMol-v2 choosing the steps, 4 runs (2 to 6 atoms): 10 to 21 s each on 16 vCPUs (AMD EPYC).", "r²SCAN+rVV10 single point of a molecule in our DFT code, with a search for lower electronic states, 4 runs (2 to 6 atoms): 37 to 44 s each on 8 vCPUs (AMD EPYC).", "rev-vdW-DF2 single point of a molecule in our DFT code, with a search for lower electronic states, 4 runs (2 to 6 atoms): 16 to 32 s each on 8 vCPUs (AMD EPYC).", "RPBE single point of a molecule in our DFT code, with a search for lower electronic states, 4 runs (2 to 6 atoms): 8 to 14 s each on 8 vCPUs (AMD EPYC).", "r²SCAN+rVV10 single point of the bulk crystal in our DFT code, with a search for lower electronic states (1 atoms): 5 s on 16 vCPUs (AMD EPYC).", "rev-vdW-DF2 single point of the bulk crystal in our DFT code, with a search for lower electronic states (1 atoms): 6 s on 16 vCPUs (AMD EPYC).", "RPBE single point of the bulk crystal in our DFT code, with a search for lower electronic states (1 atoms): 5 s on 16 vCPUs (AMD EPYC)."]}